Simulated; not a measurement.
{"formula": "RhP2", "space_group": "P2_1/c", "property": "quasiparticle band gap", "method": {"name": "G₀W₀ from r²SCAN with the DFT code's correction for the incomplete basis, without phonons or spin–orbit coupling, but for the values that name the coupling", "program": "The DFT code, with the basis correction from", "known_error": "In our tests on 13 compounds of Ru, Pd, Os, Ir or Pt, G₀W₀ from r²SCAN with the basis correction and the self-energy's diagonal alone missed 8 measured band gaps by 0.1 eV on average (by 13% in the median) and by 0.3 at worst, and was too wide in 5 and too narrow in 3. It lay from 0.12 eV below to 0.54 eV above the 5 measured optical gaps, which excitons can lower, and differed from them by 10% in the median. Spin–orbit coupling was included in those tests. No compound of Rh was in those tests."}, "notes": ["For the gap with spin–orbit coupling, each band edge is moved as the coupling moves it in r²SCAN.", "Coordinates of k are in the reciprocal axes of the conventional cell."], "caution": "Some of these results are doubtful; see the notes after them.", "structure": {"cell": {"a": 5.766, "b": 5.81, "c": 5.858, "beta": 112.47}, "sites": [["Rh", "4e", 0.2278, 0.0016, 0.2105], ["P", "4e", 0.1656, 0.1226, 0.813], ["P", "4e", 0.3398, 0.6198, 0.1335]], "relaxed_in": "r²SCAN", "starting_structure": "a calculated one from the Materials Project"}, "values": {"band_gap_eV": 0.73, "gap_type": "indirect", "valence_top_at": "zone-boundary point k = (0.5, 0, 0)", "conduction_bottom_at": "Γ", "least_direct_gap_eV": 1.05, "least_direct_gap_at": "zone-boundary point k = (0.5, 0, 0)", "numerical_error_eV": 0.25, "quasiparticle_weight_at_valence_top": 0.77, "quasiparticle_weight_at_conduction_bottom": 0.76, "gap_between_the_same_states_in_r²SCAN_eV": 0.47, "gap_between_the_same_states_with_bare_exchange_eV": 4.7, "band_gap_with_spin_orbit_eV": 0.73, "least_direct_gap_with_spin_orbit_eV": 1.05}, "measured": ["Measured: optical gap 1.0 eV (powder, 298 K, approximate, diffuse reflectance).", "Measured: optical gap 1.0 eV (300 K, direct, approximate)."], "ground_state": {"method": "r²SCAN", "program": "dft", "energy_above_hull_meV_per_atom": 0, "band_gap_eV": 0.45, "magnetic_order": "none"}, "notes_on_the_results": {"notes": ["In r²SCAN the valence-band top is at a point near k = (0.42, 0.48, −0.54), where G₀W₀'s band is too near its own top to tell which is higher.", "On 96 k-points, with the screening and the empty bands cut off at 100 eV, G₀W₀'s gap is an unconverged 0.89 eV between the final edge states. Extrapolating the mesh, from 36 and 96 points, changes that by −0.01 eV. The DFT code's own correction for the incomplete basis, taken from two further runs on that finer mesh, one without it and one with it and with the program's own choice of bands and screening cutoff, changes it by −0.15 eV. The numerical error is about ±0.25 eV, mostly from the basis. The basis's share of that error isn't measured for this crystal, but is taken as 40% of the correction, and at least 0.25 eV.", "The compact d levels of Rh converge very slowly with the basis in GW, so where they form a band edge, the gap rests on the DFT code's correction for that basis, and may be off by a few tenths of an eV. Its accuracy isn't established for Rh, where the error may be larger.", "Spin–orbit coupling changes r²SCAN's gap by under 0.02 eV.", "As is usual, this G₀W₀ takes only the self-energy's diagonal, and linearises the quasiparticle equation. The weights Z are from the runs without the basis correction.", "The DFT code gives the quasiparticle levels and their correction for the basis, and our own scripts extrapolate them in k-points and interpolate them onto a denser mesh of k-points."]}, "run_times": {"this_property": ["G₀W₀@r²SCAN quasiparticle energies with their ground state (12 atoms, 36 k-points, 466 bands, 100 eV screening cutoff): 11 s on 16 vCPUs (AMD EPYC).", "G₀W₀@r²SCAN quasiparticle energies with their ground state (12 atoms, 96 k-points, 466 bands, 100 eV screening cutoff): 27 s on 60 vCPUs (Intel Xeon).", "r²SCAN single point with band energies, 2 runs (12 atoms, 128 k-points): 11 s (bands at 2 k-points) and 13 s (bands at 40 k-points) on 4 vCPUs (AMD EPYC).", "G₀W₀@r²SCAN quasiparticle energies without the basis correction, with their ground state (12 atoms, 96 k-points, 466 bands, 100 eV screening cutoff): 2.9 min on 4 vCPUs (Intel Xeon).", "G₀W₀@r²SCAN quasiparticle energies with the basis correction, with their ground state (12 atoms, 96 k-points, 301 bands, 100 eV screening cutoff): 3.8 min on 4 vCPUs (Intel Xeon).", "r²SCAN+SOC single point with band energies (12 atoms, 72 k-points, with a search for the band edges over many further k-points): 25 s on 16 vCPUs (AMD EPYC).", "Together these used 65 vCPU-minutes."]}}